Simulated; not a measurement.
{"formula": "MgV2O6", "space_group": "Pbcn", "property": "infrared spectrum", "method": {"name": "r²SCAN, from the harmonic vibrations at Γ and the Born charges", "program": "dft", "known_error": "In our tests of r²SCAN on 200 measured infrared and Raman lines of 41 crystals, half of the frequencies were within 1.6% and nine in ten within 7%, soft ones worst, but no intensity was compared with a measurement."}, "notes": ["By symmetry, the optical modes are 13Ag + 14B1g + 13B2g + 14B3g, seen in Raman spectra alone; 13B1u + 12B2u + 13B3u, seen in infrared spectra alone; and 13Au, seen in neither.", "The lines are at their harmonic, transverse frequencies. Stability away from Γ wasn't calculated. Intensities are areas, averaged over directions and for a mole of the formula as it's written. A relative one has the largest as 100, and is null where symmetry forbids the line. Brackets give the direction of the field that is absorbed. Only the main shares of the kinetic energy are given. A line with no motion named may still stretch bonds.", "The remaining notes are on the crystal's structure and ground state.", "A real form can lie above another if it is made at high pressure or temperature. DFT can also misrank two forms, as r²SCAN puts rutile above anatase, and hcp Co above bcc.", "In our tests on thirteen oxides of pentavalent V, the gap in r²SCAN was from 13% narrower than the measured one to 30% wider, and more often wider."], "caution": "The crystal's structure or ground state is in some doubt; see the notes after the results.", "values": {"infrared_active_lines": 38, "strongest_line_cm-1": 604, "its_intensity_km_per_mol": 1962, "total_intensity_km_per_mol": 12032, "highest_polar_longitudinal_frequency_cm-1": 955, "lines": [{"frequency_cm-1": 75, "symmetry": "Au", "relative_intensity": null, "raman_active": false, "kinetic_energy": "O 42%, V 41%, Mg 17%"}, {"frequency_cm-1": 82, "symmetry": "B3g", "relative_intensity": null, "raman_active": true, "kinetic_energy": "V 61%, O 39%"}, {"frequency_cm-1": 95, "symmetry": "Ag", "relative_intensity": null, "raman_active": true, "kinetic_energy": "V 58%, O 39%"}, {"frequency_cm-1": 139, "symmetry": "B3u (∥ a)", "relative_intensity": 1, "raman_active": false, "kinetic_energy": "V 41%, O 38%, Mg 20%"}, {"frequency_cm-1": 140, "symmetry": "B1g", "relative_intensity": null, "raman_active": true, "kinetic_energy": "V 51%, O 48%"}, {"frequency_cm-1": 149, "symmetry": "B2u (∥ b)", "relative_intensity": 7, "raman_active": false, "kinetic_energy": "V 58%, Mg 21%, O 21%"}, {"frequency_cm-1": 153, "symmetry": "B2g", "relative_intensity": null, "raman_active": true, "kinetic_energy": "V 56%, O 32%"}, {"frequency_cm-1": 163, "symmetry": "B3g", "relative_intensity": null, "raman_active": true, "kinetic_energy": "V 60%, O 22%, Mg 18%"}, {"frequency_cm-1": 164, "symmetry": "B2g", "relative_intensity": null, "raman_active": true, "kinetic_energy": "V 48%, O 45%"}, {"frequency_cm-1": 195, "symmetry": "B3g", "relative_intensity": null, "raman_active": true, "kinetic_energy": "O 80%"}, {"frequency_cm-1": 197, "symmetry": "Ag", "relative_intensity": null, "raman_active": true, "kinetic_energy": "O 54%, Mg 27%, V 20%"}, {"frequency_cm-1": 200, "symmetry": "B1g", "relative_intensity": null, "raman_active": true, "kinetic_energy": "V 42%, O 34%, Mg 24%"}, {"frequency_cm-1": 200, "symmetry": "B1u (∥ c)", "relative_intensity": 10, "raman_active": false, "kinetic_energy": "O 71%, V 22%"}, {"frequency_cm-1": 203, "symmetry": "B2u (∥ b)", "relative_intensity": 2, "raman_active": false, "kinetic_energy": "O 69%, V 24%"}, {"frequency_cm-1": 219, "symmetry": "B3u (∥ a)", "relative_intensity": 13, "raman_active": false, "kinetic_energy": "O 61%, Mg 28%"}, {"frequency_cm-1": 221, "symmetry": "B1u (∥ c)", "relative_intensity": 7, "raman_active": false, "kinetic_energy": "V 43%, O 31%, Mg 26%"}, {"frequency_cm-1": 222, "symmetry": "B3u (∥ a)", "relative_intensity": 4, "raman_active": false, "kinetic_energy": "O 71%, V 20%"}, {"frequency_cm-1": 225, "symmetry": "B1g", "relative_intensity": null, "raman_active": true, "kinetic_energy": "O 41%, V 35%, Mg 23%"}, {"frequency_cm-1": 226, "symmetry": "Au", "relative_intensity": null, "raman_active": false, "kinetic_energy": "V 37%, Mg 35%, O 28%"}, {"frequency_cm-1": 234, "symmetry": "Au", "relative_intensity": null, "raman_active": false, "kinetic_energy": "V 49%, O 46%"}, {"frequency_cm-1": 235, "symmetry": "B1u (∥ c)", "relative_intensity": 2, "raman_active": false, "kinetic_energy": "O 67%, V 27%"}, {"frequency_cm-1": 243, "symmetry": "Ag", "relative_intensity": null, "raman_active": true, "kinetic_energy": "O 65%, V 34%"}, {"frequency_cm-1": 248, "symmetry": "B2g", "relative_intensity": null, "raman_active": true, "kinetic_energy": "O 62%, V 24%"}, {"frequency_cm-1": 257, "symmetry": "B3g", "relative_intensity": null, "raman_active": true, "kinetic_energy": "O 48%, V 29%, Mg 23%"}, {"frequency_cm-1": 259, "symmetry": "B1u (∥ c)", "relative_intensity": 78, "raman_active": false, "kinetic_energy": "O 67%, Mg 17%, V 15%"}, {"frequency_cm-1": 263, "symmetry": "B1g", "relative_intensity": null, "raman_active": true, "kinetic_energy": "Mg 50%, O 39%"}, {"frequency_cm-1": 264, "symmetry": "B2u (∥ b)", "relative_intensity": 0, "raman_active": false, "kinetic_energy": "O 57%, V 28%, Mg 15%"}, {"frequency_cm-1": 266, "symmetry": "Ag", "relative_intensity": null, "raman_active": true, "kinetic_energy": "O 53%, V 33%"}, {"frequency_cm-1": 269, "symmetry": "B3g", "relative_intensity": null, "raman_active": true, "kinetic_energy": "Mg 52%, O 34%"}, {"frequency_cm-1": 285, "symmetry": "B2g", "relative_intensity": null, "raman_active": true, "kinetic_energy": "O 47%, Mg 32%, V 21%"}, {"frequency_cm-1": 288, "symmetry": "B3u (∥ a)", "relative_intensity": 23, "raman_active": false, "kinetic_energy": "Mg 46%, O 44%"}, {"frequency_cm-1": 290, "symmetry": "B2u (∥ b)", "relative_intensity": 50, "raman_active": false, "kinetic_energy": "O 52%, V 25%, Mg 23%"}, {"frequency_cm-1": 295, "symmetry": "Au", "relative_intensity": null, "raman_active": false, "kinetic_energy": "O 35%, Mg 33%, V 32%"}, {"frequency_cm-1": 297, "symmetry": "Ag", "relative_intensity": null, "raman_active": true, "kinetic_energy": "O 52%, Mg 38%"}, {"frequency_cm-1": 301, "symmetry": "B1u (∥ c)", "relative_intensity": 0, "raman_active": false, "kinetic_energy": "O 68%, V 30%"}, {"frequency_cm-1": 307, "symmetry": "B2g", "relative_intensity": null, "raman_active": true, "kinetic_energy": "O 47%, V 34%, Mg 19%"}, {"frequency_cm-1": 312, "symmetry": "B2u (∥ b)", "relative_intensity": 18, "raman_active": false, "kinetic_energy": "O 73%, Mg 18%"}, {"frequency_cm-1": 314, "symmetry": "B3g", "relative_intensity": null, "raman_active": true, "kinetic_energy": "O 92%"}, {"frequency_cm-1": 315, "symmetry": "B1g", "relative_intensity": null, "raman_active": true, "kinetic_energy": "O 62%, Mg 22%, V 16%"}, {"frequency_cm-1": 316, "symmetry": "B1u (∥ c)", "relative_intensity": 0, "raman_active": false, "kinetic_energy": "O 48%, Mg 39%"}, {"frequency_cm-1": 320, "symmetry": "B3u (∥ a)", "relative_intensity": 0, "raman_active": false, "kinetic_energy": "V 59%, O 30%"}, {"frequency_cm-1": 324, "symmetry": "Ag", "relative_intensity": null, "raman_active": true, "kinetic_energy": "O 59%, V 40%"}, {"frequency_cm-1": 324, "symmetry": "B1g", "relative_intensity": null, "raman_active": true, "kinetic_energy": "O 71%, V 18%"}, {"frequency_cm-1": 333, "symmetry": "Ag", "relative_intensity": null, "raman_active": true, "kinetic_energy": "O 66%, V 29%"}, {"frequency_cm-1": 334, "symmetry": "Au", "relative_intensity": null, "raman_active": false, "kinetic_energy": "O 97%"}, {"frequency_cm-1": 338, "symmetry": "Au", "relative_intensity": null, "raman_active": false, "kinetic_energy": "O 69%, V 25%"}, {"frequency_cm-1": 347, "symmetry": "B3u (∥ a)", "relative_intensity": 2, "raman_active": false, "kinetic_energy": "O 55%, Mg 25%, V 19%"}, {"frequency_cm-1": 350, "symmetry": "B2g", "relative_intensity": null, "raman_active": true, "kinetic_energy": "O 88%"}, {"frequency_cm-1": 351, "symmetry": "B1u (∥ c)", "relative_intensity": 0, "raman_active": false, "kinetic_energy": "O 78%"}, {"frequency_cm-1": 353, "symmetry": "B2g", "relative_intensity": null, "raman_active": true, "kinetic_energy": "O 68%, V 21%"}, {"frequency_cm-1": 358, "symmetry": "B3g", "relative_intensity": null, "raman_active": true, "kinetic_energy": "Mg 59%, O 31%"}, {"frequency_cm-1": 363, "symmetry": "B1g", "relative_intensity": null, "raman_active": true, "kinetic_energy": "O 54%, V 30%, Mg 17%"}, {"frequency_cm-1": 369, "symmetry": "Ag", "relative_intensity": null, "raman_active": true, "kinetic_energy": "O 90%"}, {"frequency_cm-1": 377, "symmetry": "Au", "relative_intensity": null, "raman_active": false, "kinetic_energy": "O 72%, V 28%"}, {"frequency_cm-1": 379, "symmetry": "B3u (∥ a)", "relative_intensity": 14, "raman_active": false, "kinetic_energy": "O 63%, Mg 36%"}, {"frequency_cm-1": 393, "symmetry": "B1u (∥ c)", "relative_intensity": 9, "raman_active": false, "kinetic_energy": "O 54%, V 24%, Mg 21%"}, {"frequency_cm-1": 394, "symmetry": "Au", "relative_intensity": null, "raman_active": false, "kinetic_energy": "O 80%, V 20%"}, {"frequency_cm-1": 398, "symmetry": "B1g", "relative_intensity": null, "raman_active": true, "kinetic_energy": "O 73%, V 17%"}, {"frequency_cm-1": 401, "symmetry": "B3g", "relative_intensity": null, "raman_active": true, "kinetic_energy": "O 71%, V 22%"}, {"frequency_cm-1": 410, "symmetry": "B2u (∥ b)", "relative_intensity": 5, "raman_active": false, "kinetic_energy": "O 74%, V 24%"}, {"frequency_cm-1": 411, "symmetry": "B1g", "relative_intensity": null, "raman_active": true, "kinetic_energy": "O 56%, Mg 31%"}, {"frequency_cm-1": 417, "symmetry": "B2u (∥ b)", "relative_intensity": 3, "raman_active": false, "kinetic_energy": "O 95%"}, {"frequency_cm-1": 422, "symmetry": "Ag", "relative_intensity": null, "raman_active": true, "kinetic_energy": "O 90%"}, {"frequency_cm-1": 425, "symmetry": "B3u (∥ a)", "relative_intensity": 6, "raman_active": false, "kinetic_energy": "O 90%"}, {"frequency_cm-1": 426, "symmetry": "B3g", "relative_intensity": null, "raman_active": true, "kinetic_energy": "O 71%, Mg 26%"}, {"frequency_cm-1": 433, "symmetry": "B2g", "relative_intensity": null, "raman_active": true, "kinetic_energy": "O 93%"}, {"frequency_cm-1": 456, "symmetry": "B1u (∥ c)", "relative_intensity": 20, "raman_active": false, "kinetic_energy": "O 64%, Mg 32%"}, {"frequency_cm-1": 460, "symmetry": "B1g", "relative_intensity": null, "raman_active": true, "kinetic_energy": "O 93%"}, {"frequency_cm-1": 465, "symmetry": "Au", "relative_intensity": null, "raman_active": false, "kinetic_energy": "O 97%"}, {"frequency_cm-1": 466, "symmetry": "B3g", "relative_intensity": null, "raman_active": true, "kinetic_energy": "O 91%"}, {"frequency_cm-1": 466, "symmetry": "B2u (∥ b)", "relative_intensity": 0, "raman_active": false, "kinetic_energy": "O 98%"}, {"frequency_cm-1": 471, "symmetry": "B3u (∥ a)", "relative_intensity": 9, "raman_active": false, "kinetic_energy": "O 82%"}, {"frequency_cm-1": 477, "symmetry": "B2g", "relative_intensity": null, "raman_active": true, "kinetic_energy": "O 86%"}, {"frequency_cm-1": 487, "symmetry": "Ag", "relative_intensity": null, "raman_active": true, "kinetic_energy": "O 93%"}, {"frequency_cm-1": 495, "symmetry": "B2g", "relative_intensity": null, "raman_active": true, "kinetic_energy": "O 92%"}, {"frequency_cm-1": 499, "symmetry": "B3g", "relative_intensity": null, "raman_active": true, "kinetic_energy": "O 63%, V 37%"}, {"frequency_cm-1": 499, "symmetry": "B3u (∥ a)", "relative_intensity": 2, "raman_active": false, "kinetic_energy": "O 90%"}, {"frequency_cm-1": 504, "symmetry": "B2u (∥ b)", "relative_intensity": 44, "raman_active": false, "kinetic_energy": "O 61%, V 39%"}, {"frequency_cm-1": 517, "symmetry": "B1u (∥ c)", "relative_intensity": 0, "raman_active": false, "kinetic_energy": "O 76%, Mg 20%"}, {"frequency_cm-1": 519, "symmetry": "B1g", "relative_intensity": null, "raman_active": true, "kinetic_energy": "O 82%"}, {"frequency_cm-1": 535, "symmetry": "Au", "relative_intensity": null, "raman_active": false, "kinetic_energy": "O 88%"}, {"frequency_cm-1": 604, "symmetry": "B1u (∥ c)", "relative_intensity": 100, "raman_active": false, "kinetic_energy": "O 86%", "motion": "stretches V–O"}, {"frequency_cm-1": 606, "symmetry": "Ag", "relative_intensity": null, "raman_active": true, "kinetic_energy": "O 90%", "motion": "stretches V–O"}, {"frequency_cm-1": 615, "symmetry": "Au", "relative_intensity": null, "raman_active": false, "kinetic_energy": "O 80%, V 20%", "motion": "stretches V–O"}, {"frequency_cm-1": 617, "symmetry": "B1g", "relative_intensity": null, "raman_active": true, "kinetic_energy": "O 79%, V 21%", "motion": "stretches V–O"}, {"frequency_cm-1": 645, "symmetry": "B3g", "relative_intensity": null, "raman_active": true, "kinetic_energy": "O 95%", "motion": "stretches V–O"}, {"frequency_cm-1": 651, "symmetry": "B2u (∥ b)", "relative_intensity": 26, "raman_active": false, "kinetic_energy": "O 96%", "motion": "stretches V–O"}, {"frequency_cm-1": 668, "symmetry": "B3u (∥ a)", "relative_intensity": 25, "raman_active": false, "kinetic_energy": "O 75%, V 25%", "motion": "stretches V–O"}, {"frequency_cm-1": 713, "symmetry": "B1u (∥ c)", "relative_intensity": 20, "raman_active": false, "kinetic_energy": "O 70%, V 29%", "motion": "stretches V–O"}, {"frequency_cm-1": 719, "symmetry": "B2g", "relative_intensity": null, "raman_active": true, "kinetic_energy": "O 80%, V 19%", "motion": "stretches V–O"}, {"frequency_cm-1": 745, "symmetry": "Ag", "relative_intensity": null, "raman_active": true, "kinetic_energy": "O 71%, V 29%", "motion": "stretches V–O"}, {"frequency_cm-1": 753, "symmetry": "Au", "relative_intensity": null, "raman_active": false, "kinetic_energy": "O 79%, V 21%", "motion": "stretches V–O"}, {"frequency_cm-1": 765, "symmetry": "B1g", "relative_intensity": null, "raman_active": true, "kinetic_energy": "O 82%, V 17%", "motion": "stretches V–O"}, {"frequency_cm-1": 786, "symmetry": "B3u (∥ a)", "relative_intensity": 70, "raman_active": false, "kinetic_energy": "O 71%, V 26%", "motion": "stretches V–O"}, {"frequency_cm-1": 795, "symmetry": "B2u (∥ b)", "relative_intensity": 3, "raman_active": false, "kinetic_energy": "O 76%, V 24%", "motion": "stretches V–O"}, {"frequency_cm-1": 797, "symmetry": "B3g", "relative_intensity": null, "raman_active": true, "kinetic_energy": "O 79%, V 20%", "motion": "stretches V–O"}, {"frequency_cm-1": 853, "symmetry": "Au", "relative_intensity": null, "raman_active": false, "kinetic_energy": "O 88%", "motion": "stretches V–O"}, {"frequency_cm-1": 855, "symmetry": "B2u (∥ b)", "relative_intensity": 30, "raman_active": false, "kinetic_energy": "O 85%, V 15%", "motion": "stretches V–O"}, {"frequency_cm-1": 871, "symmetry": "B1g", "relative_intensity": null, "raman_active": true, "kinetic_energy": "O 87%", "motion": "stretches V–O"}, {"frequency_cm-1": 876, "symmetry": "B3g", "relative_intensity": null, "raman_active": true, "kinetic_energy": "O 83%, V 17%", "motion": "stretches V–O"}, {"frequency_cm-1": 878, "symmetry": "B2g", "relative_intensity": null, "raman_active": true, "kinetic_energy": "O 83%, V 16%", "motion": "stretches V–O"}, {"frequency_cm-1": 887, "symmetry": "B3u (∥ a)", "relative_intensity": 4, "raman_active": false, "kinetic_energy": "O 87%", "motion": "stretches V–O"}, {"frequency_cm-1": 934, "symmetry": "B1u (∥ c)", "relative_intensity": 8, "raman_active": false, "kinetic_energy": "O 75%, V 24%", "motion": "stretches V–O"}, {"frequency_cm-1": 954, "symmetry": "Ag", "relative_intensity": null, "raman_active": true, "kinetic_energy": "O 78%, V 22%", "motion": "stretches V–O"}, {"frequency_cm-1": 957, "symmetry": "B2g", "relative_intensity": null, "raman_active": true, "kinetic_energy": "O 76%, V 24%", "motion": "stretches V–O"}]}, "structure": {"cell": {"a": 13.548, "b": 5.57, "c": 4.8}, "sites": [["Mg", "4c", 0, 0.1825, 0.25], ["V", "8d", 0.1624, 0.3154, 0.7452], ["O", "8d", 0.0837, 0.1219, 0.6022], ["O", "8d", 0.0986, 0.401, 0.0476], ["O", "8d", 0.2464, 0.3617, 0.4021]], "relaxed_in": "r²SCAN", "starting_structure": "a calculated one from the Materials Project"}, "ground_state": {"method": "r²SCAN", "program": "dft", "energy_above_hull_meV_per_atom": 21, "magnetic_order": "none"}, "notes_on_the_results": {"notes": ["The Born charges, as means over directions and each element's atoms, are 2.88 for Mg, 5.21 for V and −2.22 for O.", "The remaining notes are on the crystal's structure and ground state.", "The crystal lies 21 meV per atom above another structure of this formula, one built by analogy with a form of NiV₂O₆, in space group C2/c."]}, "run_times": {"this_property": ["r²SCAN DFPT Γ-point phonons, permittivity and Born charges with their ground state (36 atoms, 40 k-points, further k-points of its own for the field's response): 2.1 min on 16 vCPUs (AMD EPYC)."]}}